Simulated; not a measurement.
{"film": "amorphous In–Ga–Zn oxide (In:Ga:Zn = 2:1:3)", "defect": "one H in an oxygen vacancy", "method": "Plane-wave PAW DFT in VASP 6.6.1, with the potentials In_d, Ga_d_GW, Zn, O and H, at 450 eV, in a periodic amorphous cell of about 72 metal atoms, made self-consistent at the one k-point (¼, ¼, ¼). Each run begins with a rough one in PBEsol, which in a charged cell gives a BRMIX warning, as it starts from neutral atoms. Every run is a single point at a structure that r²SCAN relaxed in our DFT code, in a cell that a learned potential had quenched. A defect's structure is a minimum from a search about one site. It needn't be the lowest there, nor its charge the stable one. The cell has one defect for about 100 O, and a uniform background cancels any charge. Its O are matched to the perfect film's by the least movement, which also names any vacant site, and a distance from the defect is from the nearest of that site and its H. r²SCAN and LAK are meta-GGAs, and HSE06 is a screened hybrid. A quadrupole coupling, as NMR sees it, is C_Q = eQV_zz/h, where V_zz is the largest principal value in size of the electric field gradient at the nucleus, with the atoms at rest and no spin. η is that tensor's asymmetry, from 0 to 1, and near 1 the sign of C_Q means little. Q is 2.85783 for ²H, −25.58 for ¹⁷O, 772 for ¹¹⁵In, 107 for ⁷¹Ga and 122 for ⁶⁷Zn, in mb (Pyykkö, Mol. Phys. 116, 1328, 2018), the last good to 8%. The cores are frozen, so their polarisation is left out. The atoms described are any H, any hydroxyl's O, the nearest metal to any H on metal and, where electrons are trapped, the nearby metal or pair of metals whose spheres gain most s electrons in r²SCAN. Beside an H, those must also match the metals that hold the electrons in our DFT code. If that leaves no O or no metal, the most changed one is added, which is that within 4 Å whose 1s level the defect moves most, up or down. In, Ga and Zn count as bonded to O within 2.65, 2.35 and 2.5 Å, and to H within 2.45, 2.2 and 2.25, and H to O within 1.3.", "film's_making": "The film is modelled by 7 cubic, periodic and stoichiometric cells of 162 atoms, with no surface and no hydrogen of their own. A learned potential cooled each from a melt, at 10 K/ps from 1,900 to 700 K, at no pressure. 3 more of this film's cells were dropped for beginning to crystallise. r²SCAN relaxed the cells to zero pressure, though a cube keeps a shear stress of about 1 GPa, and aged them: it put a vacancy (neutral, and +2) or a proton at each O, or a hydride beside each metal atom, relaxed, undid that and relaxed again, and kept any form that was over 0.04 eV lower with no O–O or metal–metal bond. A wider search can still find lower ones. A sputtered or ALD film isn't made so, and its structure may differ.", "known_errors": "Against PySCF's r²SCAN with all electrons in 11 small molecules, the gradients at In, Ga and Zn were on average 10 to 12% too small with the usual potentials, and 2 to 4% with semicore ones, which free the next s and p shells. With either they were about 4% too small at O, and 3% too large at H. In four cells of amorphous InGaZnO₄, semicore potentials raised In's by 10%, Ga's by 9% and Zn's by 4%. No value here is corrected for that. In five defects' cells with the usual potentials, a cutoff of 600 eV or four k-points moved an element's in r²SCAN by under 1% on average. No larger cell was tried, and no second code has repeated a film.", "lab_check": "Against seven measured couplings of Zn, Ga and O in crystalline oxides and hydroxides, r²SCAN's median miss was 20%, which misses our bar of 15%, LAK's 20% and HSE06's 18%. r²SCAN's were 20 to 26% too small at three Ga, 43% at the one Zn, and up to 17% too large at three O. With semicore potentials, which we tried afterwards, its median miss was 18%. We found none at In or H, or in a film.", "series": "Quadrupole couplings: single H atoms in oxygen vacancies in amorphous In–Ga–Zn oxide (In:Ga:Zn = 2:1:3)", "cell": {"name": "cell 5, site 106", "atoms_with_no_defect": "In24 Ga12 Zn36 O90", "side_Å": 12.71, "film's_density_g/cm³": 6.06}, "charge": "+1", "hydrogen_is": "H on metal", "metals_about_the_vacant_site_in_the_perfect_film": "In2GaZn", "atoms_within_4_Å_of_the_defect_or_described_below,_by_their_numbers_in_this_cell,_xyz_in_Å": "the vacant site: -0.17 0.08 0.24; H 161: 0.00 0.00 0.00; Ga 26: -0.74 0.80 -1.24; In 18: 0.35 -2.09 0.42; In 22: 0.81 2.25 0.95; Zn 44: -2.37 -0.22 1.38; O 112: -2.49 1.11 -0.04; O 146: -1.62 -1.96 1.04; O 144: -0.11 2.55 -0.97; O 85: 2.33 -1.45 -0.07; O 156: 0.94 0.53 -2.54; O 97: 1.55 0.85 2.36; Zn 42: 1.85 -1.09 -1.98; O 133: -1.20 0.29 3.06; O 131: 0.28 -2.36 -1.89; O 115: -1.86 0.01 -2.42; O 122: 2.46 1.91 -0.49; O 106: 1.12 -1.81 2.45; Ga 32: 0.50 -0.28 3.35; Zn 48: 2.68 -0.73 1.67; O 155: -0.93 3.11 1.77; Zn 47: -2.46 3.03 0.47; In 11: 1.61 2.66 -2.36; Zn 43: -3.63 0.42 -1.60; In 5: -1.24 -1.83 -3.29", "nuclei": [{"nucleus": "²H of atom 161", "is": "an H on metal", "neighbours_(and_how_many_O_each_metal_has)": "Ga at 1.65 Å (4 O), In at 2.16 Å (5 O); nearest O at 2.73 and 2.73 Å", "C_Q_MHz": {"r²SCAN": 0.059, "LAK": 0.062, "HSE06": 0.061}, "η": {"r²SCAN": 0.29, "LAK": 0.28, "HSE06": 0.3}}, {"nucleus": "¹⁷O of atom 112", "is": "the most changed O within 4 Å", "neighbours_(and_how_many_O_each_metal_has)": "Zn at 1.95 Å (4 O), Zn at 1.99 Å (4 O), Zn at 2.05 Å (4 O), Ga at 2.14 Å (4 O)", "from_the_defect_Å": 2.55, "in_the_perfect_film": "Zn at 1.94 Å (5 O), Zn at 1.95 Å (4 O), Zn at 1.98 Å (4 O), Ga at 2.24 Å (5 O)", "moved_from_there_Å": 0.19, "in_the_perfect_film_in_r²SCAN": {"C_Q_MHz": 2.73, "η": 0.07}, "C_Q_MHz": {"r²SCAN": 1.42, "LAK": -1.29, "HSE06": 1.43}, "η": {"r²SCAN": 0.93, "LAK": 0.97, "HSE06": 0.93}}, {"nucleus": "⁷¹Ga of atom 26", "is": "the nearest metal to an H on metal", "neighbours": "O at 1.81, 1.88, 2.14 and 2.14 Å; H at 1.65 Å; nearest metal Zn at 2.94 Å", "from_the_defect_Å": 1.65, "in_the_perfect_film": "O at 1.81, 1.87, 1.88, 2.09 and 2.24 Å; nearest metal Zn at 2.95 Å", "moved_from_there_Å": 0.12, "in_the_perfect_film_in_r²SCAN": {"C_Q_MHz": -28.6, "η": 0.8}, "C_Q_MHz": {"r²SCAN": -27.6, "LAK": -27.7, "HSE06": -28.6}, "η": {"r²SCAN": 0.64, "LAK": 0.66, "HSE06": 0.62}}], "other_atoms_within_4_Å": {"columns": "the atom (and its neighbours), its distance from the defect in Å, C_Q in MHz in the perfect film in r²SCAN, the same here in r²SCAN, LAK and HSE06, and η here in r²SCAN", "rows": ["In 18 (5 O and 1 H, was 6 O) 2.16 -184 -216 -216 -231 0.81", "In 22 (5 O, was 6 O) 2.48 114 243 242 256 0.55", "Zn 44 (4 O, was 5 O) 2.49 -23.3 22.6 23.1 23.1 0.79", "O 146 (InGaZn, was InGaZn2) 2.63 3.39 5.14 4.68 5.44 0.41", "O 144 (In3Ga) 2.73 -3.37 3.85 3.77 3.92 0.67", "O 85 (In2Zn2) 2.75 2.17 2.44 2.21 2.60 0.36", "O 156 (InGaZn2) 2.76 2.40 2.58 2.42 2.67 0.79", "O 97 (InGaZn2) 2.84 -1.85 2.05 -1.92 2.14 0.97", "Zn 42 (4 O) 2.92 -19.0 -20.2 -20.4 -21.3 0.54", "O 133 (GaZn3) 3.01 4.15 -3.43 -3.34 -3.54 0.35", "O 131 (In3Zn) 3.04 2.94 2.80 2.57 3.02 0.46", "O 115 (InGaZn) 3.05 4.26 4.22 3.82 4.50 0.41", "O 122 (In3Zn) 3.15 2.33 2.47 2.42 2.47 0.75", "O 106 (InGaZn2) 3.19 1.69 1.80 1.66 1.91 0.82", "Ga 32 (4 O) 3.21 19.1 16.9 16.9 17.6 0.84", "Zn 48 (4 O) 3.24 30.4 29.4 30.0 30.0 0.92", "O 155 (In2Zn2) 3.47 -1.80 -2.45 -2.32 -2.62 0.46", "Zn 47 (4 O) 3.73 21.7 21.1 21.5 21.5 0.51", "In 11 (6 O) 3.91 -171 -155 -154 -162 0.93", "Zn 43 (4 O) 3.93 -19.6 -20.2 -20.5 -21.3 0.33", "In 5 (5 O) 3.96 288 285 281 300 0.29"]}, "run_times": ["r²SCAN ground state, with core levels and field gradients, in VASP, 2 runs (162 atoms): 600 to 712 s each on 16 vCPUs (AMD EPYC, Intel Xeon).", "LAK ground state, with core levels and field gradients, in VASP (162 atoms): 959 s on 16 vCPUs (AMD EPYC).", "HSE06 ground state, with core levels and field gradients, in VASP (162 atoms): 2,902 s on 16 vCPUs (AMD EPYC)."]}